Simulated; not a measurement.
{"formula": "Ag2PbGaF8", "space_group": "P2/m", "property": "magnetic ordering temperature, exchange couplings and magnons", "method": {"name": "r²SCAN fit to collinear orders' energies, with a classical Monte Carlo", "program": "The DFT code and UppASD 6.0.2", "known_error": "Our tests had too few crystals with such spins to give its error."}, "notes": ["These values belong to the calculated collinear order, which may well not be the real one, and another order would have others.", "The couplings are from the energies of collinear orders, with the relaxed crystal held. 22 runs were made, in cells of up to 24 atoms. The k-meshes have 60 to 120 points.", "The Curie–Weiss temperature is much rougher than an ordering temperature, and can have the wrong sign where couplings compete.", "A coupling's neighbours are the number of such pairs that an atom of its first site has, on average.", "With the same couplings, quantum spins S would have mean-field and Curie–Weiss temperatures (S + 1)/S times as large as these classical ones.", "The values leave out spin–orbit coupling.", "The remaining notes are on the crystal's structure and ground state.", "r²SCAN can choose the wrong magnetic order, or give one to a crystal that really has none."], "caution": "Some of these results are doubtful; see the notes after them.", "values": {"neel_temperature_K": null, "mean_field_temperature_K": null, "curie_weiss_temperature_K": 275, "model_keeps_the_order": null, "magnon_bandwidth_meV": null, "mean_spins_with_what_they_induce_μB": {"Ag": 0.5}, "chief_couplings": [{"pair": "Ag–Ag", "distance_Å": 3.38, "neighbours": 1, "spins": "opposed", "J_meV": 5.8}, {"pair": "Ag–Ag", "distance_Å": 3.69, "neighbours": 1, "spins": "parallel", "J_meV": 71.5}, {"pair": "Ag–Ag", "distance_Å": 6.29, "neighbours": 2, "spins": "parallel", "J_meV": -0.13}, {"pair": "Ag–Ag", "distance_Å": 7.07, "neighbours": 2, "spins": "opposed", "J_meV": -3.0}]}, "structure": {"cell": {"a": 4.644, "b": 7.071, "c": 5.306, "beta": 96.22}, "sites": [["Ag", "2i", 0, 0.2612, 0], ["Pb", "1g", 0.5, 0, 0.5], ["Ga", "1h", 0.5, 0.5, 0.5], ["F", "2m", 0.031, 0, 0.2396], ["F", "2n", 0.1447, 0.5, 0.2766], ["F", "4o", 0.3807, 0.3028, 0.7077]], "relaxed_in": "r²SCAN", "starting_structure": "a calculated one from the Alexandria database"}, "ground_state": {"method": "r²SCAN", "program": "dft", "energy_above_hull_meV_per_atom": 55, "magnetic_order": "antiferromagnetic", "kind_of_order_is_decided_in_this_method": false}, "notes_on_the_results": {"notes": ["They are fitted to E = −Σ J e·e over pairs of unit vectors, so a positive J favours parallel spins. There are 11 couplings, out to 7.5 Å, which take in those of longer bonds. Of the couplings, 7 are too small to tell from none, and taken as none. The fit has no separate term for one bond within that reach, at 7.42 Å, so its coupling is either missing or taken in by others. The fit misses the energies by 0.15 meV per spin, where those energies span 78 meV per spin. Divalent silver is like divalent copper, for which KCuF₃ came out over four times too warm, and it has hardly been tested here.", "All of one atom's couplings add up to: Ag +71.3 meV. In such a sum each counts as positive where it favours this order. In the model, parallel spins lie 0.08 meV per spin above this order, with the structure held.", "Cooled in UppASD, the model ends in a spiral or canted state, 0.26 meV per spin below this order. That gain is 0.7% of the cooled state's energy. In that state the Ag–Ag pairs at 3.38 Å that are opposed in this order have a mean cosine of −0.79, and the Ag–Ag pairs at 7.07 Å that are opposed in this order have a mean cosine of −0.82. The gain is under twice what the fit misses its own energies by, so it doesn't show which state is really lower.", "In a classical Monte Carlo (UppASD) it is disordered even at a twenty-fifth of the 278 K of mean field, so no ordering temperature or magnons are given. Its couplings of over a twentieth of the strongest join the spins only into chains.", "The remaining notes are on the crystal's structure and ground state.", "The magnetic order is undecided, since the lowest states are too close to rank with confidence.", "The gap depends on the order: in r²SCAN and on the same k-points, another state, with a net moment of 1.0 μB per formula unit, has a gap that is 0.25 eV narrower.", "Without a U, the gap in r²SCAN of a compound with moments on an open d shell can be several times too narrow."]}, "run_times": {"this_property": ["r²SCAN single point, 23 runs (24 atoms, spin-polarised): from 5 s (60 k-points) to 30 s (72 k-points) on 16 vCPUs, summing to 6.8 min.", "r²SCAN single point, 3 runs (12 atoms, 120 k-points, spin-polarised): 29 to 83 s each on 4 vCPUs (Intel Xeon), summing to 3.2 min.", "UppASD, classical Heisenberg Monte Carlo temperature scan with the model's ground state (4 spins and 12 couplings per cell, supercells of some thousands of spins): 79 s on 16 vCPUs (AMD EPYC).", "Together these used 2.4 vCPU-hours."]}}